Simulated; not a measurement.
{"formula": "BaCu5AuP2", "space_group": "P4/mmm", "property": "orbital make-up of the electronic states", "method": {"name": "r²SCAN, with Löwdin's projections of the states", "program": "our DFT code", "known_error": "In our tests on 61 crystals, our DFT code and VASP agreed within 0.05 eV on a centre and 1 point on a share nine times in ten, but another choice of orbitals often changes a share by 10 to 60% of itself, and typically moves a centre by 0.1 eV, or by 0.3 for an early metal's d and 0.7 for a metal's p."}, "notes": ["Our DFT code projects the states on free atoms' orbitals, made orthogonal by Löwdin's method, and our own script averages over energy, so counts and shares are approximate.", "A shell's centre is the mean energy of the middle 80% of its filled states, over all its element's atoms, and its marks are the means around their 10% and 90% points. Its count includes its share of the bonds, so a formally empty shell has one too.", "Energies are from the Fermi level, and states are counted down to −12 eV, or −17 for Ba 5p and P 3p. A shell may have gaps between its marks, so its centre is a mean and needn't be a level. Weight in a distant band can pull a mark far out, and the centre too.", "Densities of states are of both spins, and are converged to about 5%, except beside narrow peaks and in dips. Those at the Fermi level are averaged over about 0.1 eV, so beside a steep edge they take in its tail.", "The rest of the states lies in shells that aren't named, such as most elements' outer s, or in no orbital, as between the atoms. Most metals' empty p shells aren't projected on, so their neighbours' counts and shares take in part of that weight.", "The empty d shell of Ba is projected on for the shares, and not for the counts.", "The d shell of Ba is wide enough to take in part of the neighbours' states, so its weight at the Fermi level can be too high.", "These states are calculated without spin–orbit coupling, which would split Au 5d and Ba 5p."], "values": {"filled_shells": {"Ba 5p": {"electrons_per_atom": 6.0, "centre_eV": -13.79, "lower_mark_eV": -14.1, "upper_mark_eV": -13.0}, "Cu 3d": {"electrons_per_atom": 9.8, "centre_eV": -2.99, "lower_mark_eV": -4.7, "upper_mark_eV": -1.8}, "Au 5d": {"electrons_per_atom": 9.8, "centre_eV": -4.7, "lower_mark_eV": -5.9, "upper_mark_eV": -2.2}, "P 3p": {"electrons_per_atom": 4.4, "centre_eV": -3.52, "lower_mark_eV": -6.0, "upper_mark_eV": -0.7}}, "states_at_the_fermi_level_per_eV_per_atom": 0.22, "mean_states_per_eV_per_atom_in_ranges_from_the_fermi_level": {"−1.5 to 0 eV": 0.48, "−0.3 to 0 eV": 0.34, "0 to 0.3 eV": 0.18, "0 to 1.5 eV": 0.24}, "shares_at_the_fermi_level_percent": {"P 3p": 31, "Cu 3d": 25, "Ba 5d": 8, "Au 5d": 2, "the rest": 34}, "states_at_the_fermi_level_per_eV_per_atom_of_its_element": {"Ba 5d": 0.17, "Cu 3d": 0.1, "Au 5d": 0.033, "P 3p": 0.31}}, "structure": {"cell": {"a": 4.133, "c": 8.869}, "sites": [["Ba", "1a", 0, 0, 0], ["Cu", "1d", 0.5, 0.5, 0.5], ["Cu", "4i", 0, 0.5, 0.3174], ["Au", "1b", 0, 0, 0.5], ["P", "2h", 0.5, 0.5, 0.2085]], "relaxed_in": "r²SCAN", "starting_structure": "a calculated one, made by putting other elements into a structure from the Materials Project or the Crystallography Open Database and relaxing it with the learned potential PET-OMat"}, "ground_state": {"method": "r²SCAN", "program": "our DFT code", "energy_above_hull_meV_per_atom": 0, "magnetic_order": "none"}, "notes_on_the_results": {"notes": ["Within 1.5 eV of the Fermi level the density of states, per eV and atom and averaged over about 0.1 eV, is highest (0.65) at −1.40 eV. Within 1.5 eV of the Fermi level it is lowest (0.16) at +0.30 eV."]}, "run_times": {"this_property": ["Our DFT code, r²SCAN single point with density of states, 2 runs (9 atoms, 324 k-points, 2,048-point k-mesh for the density of states): 17 to 23 s each on 16 vCPUs (AMD EPYC).", "Of these, the runs added for the analysis of the shells (methods run: r²SCAN) used 4.5 vCPU-minutes.", "Of these, the runs added for the analysis of the Fermi level (methods run: r²SCAN) used 6.1 vCPU-minutes.", "A calculation may also rest on runs that weren't added for it."]}}